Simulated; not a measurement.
{"formula": "NaGdCoWO6", "space_group": "P2_1", "property": "spontaneous polarisation and its reversal", "method": {"name": "r²SCAN+U (U = 2.3 eV on Co and 3 eV on W), by the Berry phase along a path from a relaxed non-polar structure, at 0 K", "program": "The DFT code, with our own scripts for that structure, the path, the branch and the barrier", "known_error": "In our tests on 22 ferroelectric phases, the polarisation at 0 K was typically 28% from the one measured at finite temperature and usually too high, by half or more in all five with barriers under 5 meV per atom. At worst it was 6.6 times the measured one in SrBi₂Ta₂O₉ and 3.5 times in Sn₂P₂S₆, or 1.9 and 2.3 times other published values, which we took up only after seeing those misses. No measurement tests the barrier or the field."}, "notes": ["The polarisation is the change from the reference, a non-polar structure halfway to the reversed crystal, on the one branch that the Berry phase follows over 8 points of a path from there to the crystal, which are interpolated and not relaxed. It is the charge that this route carries, and one that moves other atoms, or turns whole molecules, can give another size or the opposite sign.", "The reference is the top of the path. Another route could be easier.", "References were sought only in the cell of the crystal's magnetic order. An antipolar order that needs a larger cell wasn't tried, and could lie far lower, even below the crystal.", "The values leave out spin–orbit coupling.", "The remaining notes are on the crystal's structure and ground state.", "In our tests on oxides, the gap in r²SCAN with a U missed measured ones by 0.5 eV on average, and was about as often too wide as too narrow.", "r²SCAN+U can choose the wrong magnetic order, or give one to a crystal that really has none."], "caution": "Some of these results are doubtful; see the notes after them.", "values": {"spontaneous_polarisation_μC_per_cm2": 18.0, "switching_barrier_upper_bound_meV_per_atom": 26.9, "polar_well_depth_upper_bound_meV_per_atom": null, "ideal_switching_field_upper_bound_MV_per_cm": null, "its_components_along_the_axes_μC_per_cm2": {"b": 18.0}, "quanta_between_branches_μC_per_cm2": {"b": 38.1}, "shifts_along_the_polarisation_Å": {"Na": -0.18, "Gd": 0.36, "Co": 0.06, "W": 0.03, "O1": -0.34, "O2": -0.23, "O3": -0.14, "O4": 0.21, "O5": 0.24, "O6": 0.26}, "reference_band_gap_eV": 2.78, "reference_energy_above_the_crystal_meV_per_atom": null, "reference_structure": {"space_group": "P2_1/m", "cell": {"a": 5.482, "b": 5.474, "c": 7.798, "beta": 90.99}, "sites": [["Na", "2e", 0.2303, 0.25, 0.4996], ["Gd", "2e", 0.2637, 0.25, 0.9925], ["Co", "2e", 0.7491, 0.25, 0.7488], ["W", "2e", 0.7538, 0.25, 0.2684], ["O", "2e", 0.6501, 0.25, 0.4885], ["O", "2e", 0.8526, 0.25, 0.009], ["O", "4f", 0.0211, 0.5013, 0.708], ["O", "4f", 0.4927, 0.5117, 0.817]]}}, "structure": {"cell": {"a": 5.388, "b": 5.543, "c": 7.811, "beta": 90.28}, "sites": [["Na", "2a", 0.2457, 0, 0.0008], ["Gd", "2a", 0.2637, 0.0968, 0.5004], ["Co", "2a", 0.2501, 0.5419, 0.7519], ["W", "2a", 0.2409, 0.5374, 0.2334], ["O", "2a", 0.0479, 0.2195, 0.7802], ["O", "2a", 0.074, 0.2422, 0.2137], ["O", "2a", 0.1504, 0.5061, 0.4938], ["O", "2a", 0.3313, 0.5689, 0.011], ["O", "2a", 0.4412, 0.8125, 0.312], ["O", "2a", 0.4698, 0.8403, 0.6905]], "relaxed_in": "r²SCAN+U (U = 2.3 eV on Co and 3 eV on W)", "starting_structure": "a calculated one from the Open Quantum Materials Database"}, "ground_state": {"method": "r²SCAN+U", "program": "dft", "energy_above_hull_meV_per_atom": 0, "magnetic_order": "antiferromagnetic"}, "notes_on_the_results": {"notes": ["Relaxed with its symmetry held, the reference came out 26.9 meV per atom above the crystal. It is given with its own axes, origin and order of sites.", "The shifts of the crystal's sites run from the reference to the crystal, and are measured from the mean of the O atoms. The largest shift in any direction is 0.51 Å, of O.", "The ideal field, which is too unsure to be given as a value, came out as 31.5 MV/cm, from the path's steepest slope of the energy against the polarisation, with the whole crystal turning over at once. Real crystals switch at far lower fields, by moving the walls between domains, if they don't break down first.", "The path has a gap at every point that was calculated.", "With a U this crystal's electrons have several states, which weren't searched again in the reference. That could therefore lie lower, so its energy, the well's depth and the field aren't given as values. Where a reference slides back into the crystal, it is relaxed again from a symmetric filling of the orbitals, which can leave it tens of meV per atom too high."]}, "run_times": {"this_property": ["r²SCAN+U relaxation, 2 runs (40 atoms, 24 k-points, spin-polarised): 46 s (7 steps) and 86 s (9 steps) on 16 vCPUs (Intel Xeon).", "r²SCAN+U single point, 2 runs (40 atoms, 96 k-points, spin-polarised): 67 to 87 s each on 16 vCPUs (Intel Xeon).", "r²SCAN+U single point with band energies, 2 runs (40 atoms, 96 k-points, spin-polarised): 4.3 min (bands at 73 k-points) and 4.7 min (bands at 11 k-points) on 16 vCPUs (Intel Xeon).", "r²SCAN+U single point with Berry-phase polarisation, 8 runs (40 atoms, 45 k-points, spin-polarised): 44 s to 1.7 min each on 16 vCPUs (Intel Xeon), summing to 8.8 min.", "Together these used 6.0 vCPU-hours."]}}